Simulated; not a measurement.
{"formula": "Y2MgRu5B2", "space_group": "P4/mbm", "property": "relaxed structure and formation energy", "method": {"name": "r²SCAN", "program": "dft", "known_error": "On alloys and other crystals with few anions or none in our tests, it missed measured formation enthalpies by 0.05 eV per atom and volumes by 1.5% on average. Its competing phases and elements may have used any of our builds. Put on one zero, their energies agreed within 0.13 meV per atom in nine of ten, but about one magnetic run in fifty ended in another state."}, "notes": ["A learned potential took the relaxation's first steps, and DFT finished it. No distortion of lower symmetry was looked for, except any that an order of spins or orbitals brings, so the crystal may be unstable against one.", "The hull is built from a list of measured and predicted phases of these elements, in the same method. Most of those were relaxed by a learned potential and then loosely by DFT, which in a few left the potential's cell as it was.", "In our tests the cohesive energies of 22 transition metals missed by 0.4 eV per atom on average, and a compound carries its elements' errors in proportion.", "The states at the Fermi level are averaged over about 0.1 eV.", "A label such as Ru1 counts that element's sites, in the structure's order.", "Our list of phases has no other structure of this formula, so none was compared."], "structure": {"cell": {"a": 9.625, "c": 3.126}, "sites": [["Y", "4g", 0.1757, 0.6757, 0], ["Mg", "2a", 0, 0, 0], ["Ru", "2c", 0, 0.5, 0.5], ["Ru", "8j", 0.0705, 0.2236, 0.5], ["B", "4g", 0.3764, 0.8764, 0]], "relaxed_in": "r²SCAN", "before_relaxation": {"source": "a calculated one from the Alexandria database", "space_group": "P4/mbm", "cell": {"a": 9.712, "c": 3.145}, "sites": [["Y", "4g", 0.1765, 0.6765, 0], ["Mg", "2a", 0, 0, 0], ["Ru", "2c", 0, 0.5, 0.5], ["Ru", "8j", 0.0701, 0.2245, 0.5], ["B", "4g", 0.3763, 0.8763, 0]]}}, "values": {"formation_energy_eV_per_atom": -0.332, "energy_above_hull_meV_per_atom": 94, "cohesive_energy_eV_per_atom": 5.71, "band_gap_eV": 0.0, "states_at_fermi_level_per_eV_per_atom": 0.88, "unenhanced_sommerfeld_coefficient_mJ_per_K2_per_mol_of_atoms": 2.09, "density_g_per_cm3": 8.36, "volume_Å3_per_atom": 14.48, "magnetic_order": "none", "dimensions_of_bonding": 3, "is_polar": false, "nearest_neighbours_Å": {"Ru–B": 2.21, "Y–B": 2.73, "Mg–Ru": 2.74}, "neighbours": {"Y": "3 B (1 at 2.73 and 2 at 2.92 Å), 10 Ru (2 at 2.86, 4 at 2.94 and 4 at 3.00 Å) and 2 Y at 3.13 Å", "Mg": "8 Ru at 2.74 Å and 2 Mg at 3.13 Å", "Ru1": "4 B at 2.30 Å, 6 Ru (4 at 2.75 and 2 at 3.13 Å) and 4 Y at 2.86 Å", "Ru2": "2 B at 2.21 Å (90° apart), 2 Mg at 2.74 Å, 6 Ru at 2.75 to 3.19 Å and 4 Y (2 at 2.94 and 2 at 3.00 Å)", "B": "6 Ru (4 at 2.21 and 2 at 2.30 Å) and 3 Y (1 at 2.73 and 2 at 2.92 Å)"}, "shortest_distances_of_other_pairs_Å": {"Y–Mg": 3.55}, "lowest_mixture_of_other_formulas": [{"formula": "YRu2B2", "space_group": "Fddd", "share_of_atoms": 0.5, "formation_energy_eV_per_atom": -0.617, "structure_is_by_analogy": true}, {"formula": "YRu2", "space_group": "P6_3/mmc", "share_of_atoms": 0.3, "formation_energy_eV_per_atom": -0.314, "structure_is_from": "the Materials Project"}, {"formula": "Mg3Ru2", "space_group": "P4_132", "share_of_atoms": 0.167, "formation_energy_eV_per_atom": -0.138, "structure_is_from": "the Materials Project"}, {"formula": "Ru", "share_of_atoms": 0.033}], "energy_above_that_mixture_meV_per_atom": 94}, "notes_on_the_results": {"notes": ["The formation energy is relative to hcp Y (ferromagnetic in r²SCAN, unlike the real metal; the moments lower that metal by about 40 meV per Y atom), hcp Mg, hcp Ru and α-rhombohedral B.", "No lower state came from starting with parallel or opposed spins."]}, "run_times": {"relaxation_and_ground_state": ["The learned potential PET-MAD, first guess at the structure, which DFT may not use (20 atoms): 13 s on 4 vCPUs (AMD EPYC).", "r²SCAN single point, 6 runs (20 atoms): from 17 s (108 k-points, light settings) to 60 s (108 k-points, spin-polarised, light settings) on 4 vCPUs (Intel Xeon), summing to 4.4 min.", "r²SCAN single point, 6 runs: from 11 s (20 atoms, 324 k-points) to 39 s (40 atoms, 54 k-points, spin-polarised, light settings) on 16 vCPUs (Intel Xeon), summing to 2.3 min.", "r²SCAN relaxation (20 atoms, 126 k-points, 5 steps): 10 s on 16 vCPUs (Intel Xeon).", "r²SCAN single point with band energies (20 atoms, 144 k-points, bands at 108 k-points): 24 s on 16 vCPUs (Intel Xeon).", "Together these used 64 vCPU-minutes."]}}